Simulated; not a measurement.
{"formula": "ZrO2", "space_group": "P4_2/nmc", "property": "lattice thermal conductivity", "of": {"temperature_K": 600}, "method": {"name": "the phonons' Boltzmann equation with three-phonon, four-phonon and isotope scattering, and wave-like tunnelling between branches, on forces from r²SCAN", "program": "The DFT code, phono3py 4.13 and FourPhonon 1.3, with our own scripts for the force constants", "known_error": "In our tests near 300 K, some in PBEsol, crystals that were too anharmonic for this method or had imaginary modes came out at 0.3 to 4 times the measured value."}, "notes": ["Wavevectors q are in the reciprocal axes of the conventional cell.", "The remaining notes are on the crystal's structure and ground state.", "The gap in r²SCAN is typically 20 to 30% too narrow, by our tests."], "caution": "Some of these results are doubtful; see the notes after them.", "structure": {"origin_choice": 2, "cell": {"a": 3.601, "c": 5.228}, "sites": [["Zr", "2a", 0.75, 0.25, 0.75], ["O", "4d", 0.25, 0.25, 0.0532]], "relaxed_in": "r²SCAN", "starting_structure": "a calculated one from the Materials Project"}, "values": {"conductivity_W_per_m_K": null}, "ground_state": {"method": "r²SCAN", "program": "dft", "energy_above_hull_meV_per_atom": 27, "magnetic_order": "none"}, "notes_on_the_results": {"notes": ["The conductivity isn't settled, since at 600 K the calculated widths of its phonons are on average 10.9% of their frequencies, and we trust this perturbation theory only up to 8%. The fitted force constants give no imaginary phonon.", "The solution itself came to 3.11 W/(m K), as a mean over directions. That and the figures below may be far off, and count as no values. In our tests, crystals that were too anharmonic mostly came out at 0.4 to 0.9 times their measured conductivities, but CuI at 4 times. The force constants were fitted to the forces in 108 randomly displaced supercells, with Born charges found by perturbation theory with r²SCAN.", "By direction, the solution came to 3.34 W/(m K) in the plane of a and b, and 2.65 along c.", "The heat capacity is 3.39 MJ/(m³ K). In displacements as large as classical thermal motion's, the cubic forces are 17% of the harmonic ones. The strongest bonds set that figure, which says little of a loosely held atom. Over all the modes, most of which carry little heat, the phonons' widths are on average 10.9% of their frequencies. Four-phonon collisions make 19% of the scattering of those that carry the heat.", "Half of the heat is carried by phonons below 165 cm⁻¹, and nine tenths below 502, in a spectrum that reaches 744. Half is carried by free paths of over 1.1 nm, in modes that hold 8.5% of the heat capacity. Half is carried by phonons that are faster than 4.0 km/s, and half by those that live longer than 0.27 ps. These medians follow whichever modes still carry the heat, so more scattering can raise them.", "By frequency, in steps of 100 cm⁻¹ from zero, the shares of the heat are 34, 24, 13, 11, 7 and 8%, with 2% above 600. By branch, counted from the lowest at each wavevector, the first 6 carry 9, 20, 18, 4, 5 and 6%, and the other 12 together 37%.", "These are the 8 modes with the largest shares of the heat on this mesh of 2,025 wavevectors, each with its number of equivalent wavevectors, its frequency, speed and lifetime, and their joint share: branch 3 at q = (1/15, 0, 0), ×4, 48 cm⁻¹, 7.6 km/s, 7.2 ps, 3.7%; branch 2 at q = (1/15, 0, 0), ×4, 31 cm⁻¹, 4.5 km/s, 16 ps, 2.9%; branch 3 at q = (1/15, 1/15, 0), ×4, 75 cm⁻¹, 8.3 km/s, 4.8 ps, 2.6%; branch 2 at q = (1/15, 0, 1/9), ×8, 45 cm⁻¹, 4.8 km/s, 6.3 ps, 2.5%; branch 2 at q = (1/15, 1/15, 1/9), ×8, 52 cm⁻¹, 5.6 km/s, 4.2 ps, 1.9%; branch 3 at q = (0, 0, 1/9), ×2, 50 cm⁻¹, 7.2 km/s, 5.2 ps, 1.4%; branch 3 at q = (1/15, 0, 1/9), ×8, 57 cm⁻¹, 6.1 km/s, 2.0 ps, 1.2%; branch 2 at q = (2/15, 1/15, 1/9), ×16, 61 cm⁻¹, 5.2 km/s, 1.8 ps, 1.2%. The modes nearest Γ also stand for the longer waves that the mesh misses, so their shares, and those of the lowest frequencies, depend on the mesh. The four-phonon rates are sampled at random, so the lifetime and share of a mode that is scattered mostly that way can be far off.", "It would be 21% higher without four-phonon scattering, the same with one isotope of each element, and 2% lower by relaxation times, which treat every collision as resisting the flow. Tunnelling between modes gives 24% of it, or 0.74 W/(m K), which is left out of the shares of the heat above. Tunnelling isn't calculated again for any figure in grains, with one isotope or without four-phonon scattering. Our own correction for the longest sound waves, which phono3py's mesh samples poorly, gives 5% of the conductivity. In grains of 100 nm, whose walls scatter every phonon, it is 2.93 W/(m K), or 94% as much.", "At 600 K its phonons are strongly damped. Heat then also shifts their frequencies, which is left out, and can change the value by a third or more.", "A separate calculation of its harmonic spectrum, by frozen waves, found no imaginary mode at its own wavevectors.", "The remaining notes are on the crystal's structure and ground state.", "The crystal lies 27 meV per atom above another structure of this formula, a measured one (COD 2300296) in space group P2_1/c."]}, "run_times": {"this_property": ["Drawing of randomly displaced supercells: 2 s on 4 vCPUs (AMD EPYC).", "r²SCAN single point, 112 runs: from 6 s (18 atoms, 12 k-points) to 36 s (30 atoms, 16 k-points) on 4 vCPUs, summing to 28 min.", "r²SCAN DFPT permittivity and Born charges with their ground state (6 atoms, 150 k-points, 600-point k-mesh for the field's response in a reduced basis): 32 s on 4 vCPUs (AMD EPYC).", "phono3py and FourPhonon, phonon Boltzmann transport with three-phonon scattering and randomly sampled four-phonon processes, after a fit of force constants to given forces (6 atoms, 2,025 three-phonon q-points): 4.0 min on 16 vCPUs (AMD EPYC).", "Together these used 2.9 vCPU-hours."]}}